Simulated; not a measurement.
{"formula": "PaBrCl3", "space_group": "C2/m", "property": "Bader charges", "method": {"name": "r²SCAN+rVV10, with Bader's analysis of the density", "program": "our DFT code", "known_error": "In our tests on over 100 crystals, our DFT code's and VASP's mean charges of an element differed by 0.01 e in the median, and by about 0.3 e at most, in perchlorates, where our DFT code's match a calculation with all the electrons."}, "notes": ["A Bader charge is not an oxidation state: in a salt it's usually smaller, and in an alloy it also counts how the atoms share the space.", "Our own script averages the atoms' charges, and gives any maximum of the density on a bond between two like atoms of a non-metal or metalloid to those atoms.", "The values leave out spin–orbit coupling.", "The remaining notes are on the crystal's structure and ground state.", "Few compounds of Pa have been made, so a missing competing phase is likelier than usual.", "A partly filled 5f shell has several states in r²SCAN, and a calculation can end in one that is up to 0.1 eV per atom above the lowest, with another gap and another ranking of the magnetic orders. An order of the 5f electrons can distort a crystal far more here than it really does: in our tests it strained a cubic one by 3.5%.", "r²SCAN puts the filled 5f levels of protactinium too high and the empty ones too low, so the real gap may be much wider than r²SCAN's, as it was by 1.5 to 2 eV in our tests of three dioxides.", "With spin–orbit coupling a gap in r²SCAN+rVV10 is usually too narrow, so it needn't be nearer the real one than the gap without.", "r²SCAN+rVV10 can choose the wrong magnetic order, or give one to a crystal that really has none."], "caution": "The crystal's structure or ground state is in some doubt; see the notes after the results.", "values": {"mean_charges_e": {"Pa": 2.48, "Br": -0.57, "Cl": -0.64}, "mean_basin_volumes_Å3": {"Pa": 19.0, "Br": 33.4, "Cl": 28.2}}, "structure": {"cell": {"a": 11.463, "b": 8.371, "c": 8.618, "beta": 138.49}, "sites": [["Pa", "4i", 0.1257, 0, 0.3695], ["Br", "4i", 0.2145, 0, 0.7757], ["Cl", "4i", 0.1954, 0, 0.1328], ["Cl", "8j", 0.0532, 0.312, 0.3184]], "relaxed_in": "r²SCAN+rVV10", "starting_structure": "a calculated one from the Open Quantum Materials Database"}, "ground_state": {"method": "r²SCAN+rVV10", "program": "our DFT code", "energy_above_hull_meV_per_atom": 4, "magnetic_order": "antiferromagnetic"}, "notes_on_the_results": {"notes": ["The remaining notes are on the crystal's structure and ground state.", "The ground state's moments on protactinium are the spins alone, without the orbital moments that spin–orbit coupling brings. The real moments on protactinium, and their order, may be quite different, or they may vanish."]}, "run_times": {"this_property": ["Our DFT code, r²SCAN+rVV10 single point with Bader charges (20 atoms, 90 k-points, spin-polarised): 4.7 min on 16 vCPUs (Intel Xeon)."]}}